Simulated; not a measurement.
{"title": "AsH₃(g) + CH₃* → AsH₂* + CH₄(g), at a surface Ga atom on GaAs(001)-c(4×4)α", "sort": "exchange with a surface group", "process": "epitaxy on GaAs from the vapour, or its doping, pretreatment or contamination", "equation": "AsH₃(g) + CH₃* → AsH₂* + CH₄(g)", "surface": "GaAs(001)-c(4×4)α: blocks of three Ga–As dimers on a whole layer of As. It is clean but for the reacting site. The site is the two atoms of one dimer (Ga and As), of which the first bears CH₃ and the second H. The step takes place at the first of those two atoms. That dimer is the middle one of its block. In the equation, * marks a group on the surface.", "molecules": ["arsine"], "series": [{"series": "exchange with a surface group, as the face changes (reaction: AsH₃(g) + CH₃* → AsH₂* + CH₄(g); crystal: GaAs; cover of the other sites: none; other atom's group: H; at a surface Ga atom)", "what_changes": "the face", "here": "(001)-c(4×4)α"}, {"series": "exchange with a surface group, as the reaction changes (crystal: GaAs; face: (001)-c(4×4)α; cover of the other sites: none; other atom's group: H; at a surface Ga atom)", "what_changes": "the reaction", "here": "AsH₃(g) + CH₃* → AsH₂* + CH₄(g)"}], "method": {"slab": "The slab has 8 atomic layers, and was built at the bulk's r²SCAN+rVV10 lattice constants. Its lowest two layers are held, as is the underside's ending of H on three dangling bonds in four. The top's reconstruction and cover were chosen, and weren't tested against others. For this record DFT relaxed all but the 28 held atoms of the slab's 79 (Ga₂₇As₃₅CH₁₆), in a periodic cell of 11.30 by 11.30 Å at 90° (1.28 nm²) that is 27.5 Å high.", "dft": "Plane-wave PAW DFT in our DFT code, with a cutoff of 510 eV (around which the plane waves fade out), a 2×2 mesh of k-points shifted from Γ by 0.5 and 0.5 of a step, Gaussian smearing of 0.02 eV and a dipole correction. Each gas is one molecule in a box, at the same cutoff. Structures were converged on r²SCAN+rVV10's own forces, to 0.03 eV/Å unless a doubt says otherwise, by our optimiser, in which a learned potential only chooses the next point. Each energy is then a single point with a search for lower electronic states, magnetic ones included. The values in HSE06-D3(BJ), rev-vdW-DF2 and RPBE are such single points on r²SCAN+rVV10's structures, and not those methods' own minima or saddles. RPBE has no dispersion term, so can put a state that dispersion binds, as it does a large adsorbed molecule, far too high.", "search": "Paths were searched with the potential PET-MAD (PET-MAD-S 1.6, learned from r²SCAN without spin), with D3(BJ) added. From 1 choice of reacting atoms it relaxed 112 poses with the bonds half made, tried to climb from 16 of them to saddles, and drove the bonds from 10 other starts, and found 10 paths, repeats included. One of the lowest paths was then tried in DFT. Each saddle has a negative curvature in DFT, and was followed down on both sides. A lower path, or another reaction altogether, may exist. Any barrier between the gas and the path's start wasn't searched for in DFT.", "zero_point_terms": "They are harmonic, from the vibrations of 13 atoms at and around the reacting bonds, with all the others held. Each is for r²SCAN+rVV10's own states, and needn't suit a method whose value is between others.", "warnings": "The optimiser's points go through the program's interface for dynamics, which can warn of a trajectory's energy whenever the search jumps to an unrelated structure. A real change of electronic state at a given structure shows against its single point, and is then listed as a doubt."}, "known_errors": ["This sort of step hasn't been checked against measurements. Where 17 of our saddles' energies from the gas were set against experiments, mostly for small molecules on silicon and metals, r²SCAN+rVV10 was off by 0.38 eV on average (70% of their mean size), and too low in 16. On the same structures the error was 0.30 eV (55%) in rev-vdW-DF2, 0.28 eV (51%) in RPBE.", "In 94 random steps of this kind, a second search with two to four times the tries found a path more than 0.1 eV lower, or one with no barrier, in 6, where barriers averaged 1.0 eV. Six slower ones hadn't ended, and neither search can find a mechanism that wasn't among its routes.", "On our structures, mostly of non-metals, VASP's single points repeated 133 of r²SCAN+rVV10's barriers to 0.008 eV on average (1% of their mean size), and 159 reaction energies to 0.012 eV (1%). A finer k-mesh moved such values by under 0.01 eV on average (under 1%), and by 0.17 eV at most.", "Energies are electronic ones, extrapolated to no smearing, with no zero-point, thermal or entropy terms and no spin–orbit coupling. They hold for this slab and coverage, and the slab's size wasn't varied for this case."], "reacting_bonds": {"site_and_mechanism": "the molecule's H atom bonds to the surface group's C atom, and the rest of the molecule stays on the surface", "bonds_to_form": ["H81–C76"], "bonds_to_break": ["As80–H81", "Ga4–C76"], "pairs_that_the_search_drew_together": ["As80–Ga4"]}, "outcome": "One saddle was found on the path.", "values": [{"quantity": "barrier", "definition": "The energy of the saddle less that of the path's start.", "eV": {"r²SCAN+rVV10": 1.37, "HSE06-D3(BJ)": 1.42, "rev-vdW-DF2": 1.33, "RPBE": 1.42}, "agreement": "The slab's 3 methods with dispersion span 0.09 eV, or 7% of r²SCAN+rVV10's value.", "zero_point_term_to_add_eV": {"r²SCAN+rVV10": -0.07}}, {"quantity": "saddle's energy from the gas", "definition": "The energy of the saddle less that of the reactants apart. It's negative where the saddle lies below the gas's level.", "eV": {"r²SCAN+rVV10": 0.83, "HSE06-D3(BJ)": 0.71, "rev-vdW-DF2": 0.9, "RPBE": 1.4}, "agreement": "The slab's 3 methods with dispersion agree on the sign, and span 0.19 eV, or 23% of r²SCAN+rVV10's value. RPBE, without dispersion, has the same sign as r²SCAN+rVV10.", "zero_point_term_to_add_eV": {"r²SCAN+rVV10": -0.02}}, {"quantity": "reverse barrier", "definition": "The energy of the saddle less that of the path's end.", "eV": {"r²SCAN+rVV10": 1.04, "HSE06-D3(BJ)": 1.02, "rev-vdW-DF2": 1.16, "RPBE": 1.35}, "agreement": "The slab's 3 methods with dispersion span 0.14 eV, or 13% of r²SCAN+rVV10's value.", "zero_point_term_to_add_eV": {"r²SCAN+rVV10": -0.12}}, {"quantity": "adsorption energy", "definition": "The energy of the path's start less that of the reactants apart. It's negative where the gas binds, before it reacts. Only places near the reacting sites were searched.", "eV": {"r²SCAN+rVV10": -0.54, "HSE06-D3(BJ)": -0.7, "rev-vdW-DF2": -0.43, "RPBE": -0.02}, "agreement": "The slab's 3 methods with dispersion agree on the sign, and span 0.27 eV, or 50% of r²SCAN+rVV10's value.", "zero_point_term_to_add_eV": {"r²SCAN+rVV10": 0.05}}, {"quantity": "reaction energy", "definition": "The energy of the products apart less that of the reactants apart. It's negative where the step releases energy. The surface after was relaxed from this path's end, and may not be in its lowest form.", "eV": {"r²SCAN+rVV10": -0.02, "HSE06-D3(BJ)": -0.07, "rev-vdW-DF2": -0.12, "RPBE": -0.05}, "agreement": "The slab's 3 methods with dispersion agree on the sign, and span 0.10 eV.", "zero_point_term_to_add_eV": {"r²SCAN+rVV10": 0.06}}, {"quantity": "reaction energy to the lowest product found", "definition": "The same equation's energy, to the lowest product of a separate search over sites and conformers, which a learned potential proposed and DFT relaxed. No path to that product was calculated. This case's series take this value. In it Ga4 is bonded to As80, As11, As10 and As6; As80 is bonded to H83, H82 and Ga4.", "eV": {"r²SCAN+rVV10": -0.89, "HSE06-D3(BJ)": -0.99, "rev-vdW-DF2": -0.88, "RPBE": -0.84}, "agreement": "The slab's 3 methods with dispersion agree on the sign, and span 0.11 eV, or 12% of r²SCAN+rVV10's value. RPBE, without dispersion, has the same sign as r²SCAN+rVV10."}, {"quantity": "reaction energy before anything leaves", "definition": "The energy of the path's end less that of the reactants apart.", "eV": {"r²SCAN+rVV10": -0.21, "HSE06-D3(BJ)": -0.31, "rev-vdW-DF2": -0.26, "RPBE": 0.05}, "agreement": "The slab's 3 methods with dispersion agree on the sign, and span 0.10 eV, or 48% of r²SCAN+rVV10's value. RPBE, without dispersion, has the opposite sign to r²SCAN+rVV10.", "zero_point_term_to_add_eV": {"r²SCAN+rVV10": 0.1}}, {"quantity": "desorption energy of what leaves", "definition": "The energy of the products apart less that of the path's end. It includes the surface's relaxation afterwards, and no barrier to it was searched for.", "eV": {"r²SCAN+rVV10": 0.2, "HSE06-D3(BJ)": 0.23, "rev-vdW-DF2": 0.14, "RPBE": -0.1}, "agreement": "The slab's 3 methods with dispersion agree on the sign, and span 0.09 eV, or 45% of r²SCAN+rVV10's value. RPBE, without dispersion, has the opposite sign to r²SCAN+rVV10.", "zero_point_term_to_add_eV": {"r²SCAN+rVV10": -0.04}}], "rate_constants": {"about": "log₁₀ of rates in s⁻¹ over one saddle at one site, by harmonic transition-state theory. Each takes its method's energies, and r²SCAN+rVV10's quantum vibrations of the atoms that the zero-point terms cover, with those under 50 cm⁻¹ raised to that. The spread is that of the methods with dispersion. It isn't the whole error, since tunnelling, other paths, anharmonic motion and the other atoms' entropy are left out. None is given where a barrier is too low for the theory, or from a molecule that the method binds by under 3kT. They haven't been checked against measurements, and aren't rates of growth or etching.", "tables": [{"of": "From the gas over the saddle. It's for a free site and an ideal gas at 1 Torr, and holds while adsorbed molecules mostly desorb again. None is given where they would mostly fill the site.", "rates": [{"celsius": 400, "log10_per_second": {"r²SCAN+rVV10": -4.4, "HSE06-D3(BJ)": -3.5, "rev-vdW-DF2": -4.9, "RPBE": -8.6}, "spread_in_decades": 1.4}, {"celsius": 550, "log10_per_second": {"r²SCAN+rVV10": -3.1, "HSE06-D3(BJ)": -2.4, "rev-vdW-DF2": -3.6, "RPBE": -6.6}, "spread_in_decades": 1.2}, {"celsius": 700, "log10_per_second": {"r²SCAN+rVV10": -2.3, "HSE06-D3(BJ)": -1.7, "rev-vdW-DF2": -2.7, "RPBE": -5.2}, "spread_in_decades": 1.0}]}, {"of": "From the path's start over the saddle. The molecule can desorb instead, so this doesn't rank gases by how readily they react.", "rates": [{"celsius": 400, "log10_per_second": {"r²SCAN+rVV10": 2.1, "HSE06-D3(BJ)": 1.8, "rev-vdW-DF2": 2.4, "RPBE": null}, "spread_in_decades": 0.6}, {"celsius": 550, "log10_per_second": {"r²SCAN+rVV10": 3.9, "HSE06-D3(BJ)": 3.6, "rev-vdW-DF2": 4.1, "RPBE": null}, "spread_in_decades": 0.5}, {"celsius": 700, "log10_per_second": {"r²SCAN+rVV10": 5.2, "HSE06-D3(BJ)": 4.9, "rev-vdW-DF2": 5.4, "RPBE": null}, "spread_in_decades": 0.5}]}, {"of": "Backwards from the path's end over the saddle. The molecule can desorb instead, so this doesn't rank gases by how readily they react.", "rates": [{"celsius": 400, "log10_per_second": {"r²SCAN+rVV10": null, "HSE06-D3(BJ)": 4.0, "rev-vdW-DF2": null, "RPBE": null}}]}]}, "states": {"about": "All of these are r²SCAN+rVV10's, unless a key names another method. An atom's number is its place in the cell, and a bonded neighbour is any atom within about 1.3 times the sum of the covalent radii, which at a saddle can be a mere contact. Energies count from the surface before the step, with any arriving gas far away. An imaginary wavenumber is from DFT's curvature along a direction that the optimiser's model gave, so its size is a lower limit. Stiff vibrations are the harmonic ones above 1300 cm⁻¹, of the atoms around the reacting bonds alone. Bader's charges are left out where their basins were doubtful, and on a slab with covalent bonds between like atoms, where their signs can mislead. Löwdin's are on another scale, and are too positive by the electrons that their orbitals miss, as their mean shows. A slab's gap and edges are those of the whole thin slab at its k-points, surface states and underside included, so they aren't the material's own. Those points omit Γ, so they can overstate even the slab's gap, and serve only to compare states. Where a molecule has no bound empty level, its LUMO is a state of its box. The dipole is the whole cell's, and is positive where its positive end is on top.", "in_order": [{"state": "the surface before the step", "is": "a minimum", "lengths_Å": {"Ga4–C76": 1.96}, "stiff_vibrations_per_cm": [1447, 1450, 2166, 3034, 3120, 3126], "bonded_neighbours_Å": {"Ga4": "C76 1.96, As11 2.45, As10 2.45, As6 2.64", "C76": "H78 1.09, H79 1.09, H77 1.09, Ga4 1.96"}, "loewdin_charges_e": {"Ga4": 0.35, "C76": -0.74, "mean of all atoms": 0.03}, "gap_eV": {"r²SCAN+rVV10": 1.05, "HSE06-D3(BJ)": 1.5}, "band_edges_from_the_vacuum_eV": {"r²SCAN+rVV10": {"highest_filled": -4.74, "lowest_empty": -3.69}, "HSE06-D3(BJ)": {"highest_filled": -4.96, "lowest_empty": -3.46}}, "dipole_e_Å": -0.02}, {"state": "the arriving gas", "is": "a molecule of AsH₃", "lengths_Å": {"As80–H81": 1.52}, "stiff_vibrations_per_cm": [2189, 2204, 2204], "bonded_neighbours_Å": {"As80": "H83 1.52, H82 1.52, H81 1.52", "H81": "As80 1.52"}, "loewdin_charges_e": {"As80": 0.09, "H81": 0.03, "mean of all atoms": 0.04}, "homo_lumo_gap_eV": {"r²SCAN+rVV10": 6.79, "HSE06-D3(BJ)": 6.85}}, {"state": "the path's start", "is": "a minimum", "energy_eV": -0.54, "lengths_Å": {"H81–C76": 3.28, "As80–H81": 1.51, "Ga4–C76": 1.96, "As80–Ga4": 4.53}, "bonded_neighbours_Å": {"Ga4": "C76 1.96, As10 2.44, As11 2.44, As6 2.64", "C76": "H79 1.09, H78 1.09, H77 1.09, Ga4 1.96", "As80": "H82 1.51, H83 1.51, H81 1.51, Ga2 2.66", "H81": "As80 1.51"}, "loewdin_charges_e": {"Ga4": 0.34, "C76": -0.74, "As80": 0.32, "H81": 0.03, "mean of all atoms": 0.03}, "gap_eV": {"r²SCAN+rVV10": 1.05, "HSE06-D3(BJ)": 1.51}, "dipole_e_Å": 0.32, "other_bonds_since_the_reactants": "Ga2–As80 formed"}, {"state": "the saddle", "is": "a saddle", "energy_eV": 0.83, "lengths_Å": {"H81–C76": 1.38, "As80–H81": 1.89, "Ga4–C76": 2.19, "As80–Ga4": 3.64}, "angles_deg": {"As80–H81–C76": 163, "Ga4–C76–H81": 72}, "imaginary_wavenumber_per_cm": 1131, "bonded_neighbours_Å": {"Ga4": "C76 2.19, As10 2.41, As11 2.43, As6 2.58", "C76": "H77 1.09, H78 1.09, H79 1.10, H81 1.38, Ga4 2.19", "As80": "H83 1.51, H82 1.51, H81 1.89, Ga2 2.48", "H81": "C76 1.38, As80 1.89"}, "loewdin_charges_e": {"Ga4": 0.3, "C76": -0.72, "As80": 0.06, "H81": 0.18, "mean of all atoms": 0.03}, "gap_eV": {"r²SCAN+rVV10": 0.97, "HSE06-D3(BJ)": 1.42}, "dipole_e_Å": 0.23, "other_bonds_since_the_reactants": "Ga2–As80 formed"}, {"state": "the path's end", "is": "a minimum", "energy_eV": -0.21, "lengths_Å": {"H81–C76": 1.09, "As80–H81": 3.23, "Ga4–C76": 3.06, "As80–Ga4": 4.67}, "bonded_neighbours_Å": {"Ga4": "As10 2.36, As11 2.37, As6 2.55", "C76": "H77 1.09, H78 1.09, H79 1.09, H81 1.09", "As80": "H82 1.52, H83 1.52, Ga2 2.45", "H81": "C76 1.09"}, "loewdin_charges_e": {"Ga4": 0.26, "C76": -0.63, "As80": -0.07, "H81": 0.19, "mean of all atoms": 0.03}, "gap_eV": {"r²SCAN+rVV10": 0.83, "HSE06-D3(BJ)": 1.27}, "dipole_e_Å": -0.15, "other_bonds_since_the_reactants": "Ga2–As80 formed"}, {"state": "the surface after the step", "is": "a minimum", "lengths_Å": {"As80–Ga4": 4.54}, "stiff_vibrations_per_cm": [2159, 2167, 2174], "bonded_neighbours_Å": {"Ga4": "As10 2.35, As11 2.36, As6 2.55", "As80": "H82 1.52, H83 1.52, Ga2 2.44"}, "loewdin_charges_e": {"Ga4": 0.25, "As80": -0.06, "mean of all atoms": 0.03}, "gap_eV": {"r²SCAN+rVV10": 0.76, "HSE06-D3(BJ)": 1.2}, "band_edges_from_the_vacuum_eV": {"r²SCAN+rVV10": {"highest_filled": -5.07, "lowest_empty": -4.31}, "HSE06-D3(BJ)": {"highest_filled": -5.28, "lowest_empty": -4.08}}, "dipole_e_Å": -0.28, "other_bonds_since_the_reactants": "Ga2–As80 formed"}, {"state": "the leaving gas", "is": "a molecule of CH₄", "lengths_Å": {"H81–C76": 1.09}, "bonded_neighbours_Å": {"C76": "H81 1.09, H78 1.09, H77 1.09, H79 1.09", "H81": "C76 1.09"}, "loewdin_charges_e": {"C76": -0.65, "H81": 0.21, "mean of all atoms": 0.04}, "homo_lumo_gap_eV": {"r²SCAN+rVV10": 9.74, "HSE06-D3(BJ)": 10.18}}]}, "structures": {"about": "Positions in Å of the reacting groups and the atoms that hold them, with the vacuum along +z. The slab is periodic in its plane, so two bonded atoms may be printed a cell apart. The minima and saddles are r²SCAN+rVV10's.", "the path's start": "Ga2 9.22 3.53 16.32; Ga4 6.17 6.16 16.76; As6 8.02 8.02 16.46; As10 7.13 4.37 15.41; As11 4.36 7.11 15.43; C76 5.95 5.94 18.70; H77 5.30 5.08 18.89; H78 6.92 5.76 19.18; H79 5.50 6.83 19.13; As80 8.30 2.62 18.64; H81 7.50 3.25 19.77; H82 9.24 1.82 19.50; H83 7.33 1.51 18.33", "the saddle": "Ga2 9.22 3.48 16.55; Ga4 6.25 6.16 16.55; As6 8.05 8.01 16.43; As10 7.21 4.30 15.36; As11 4.32 7.12 15.42; C76 5.83 6.15 18.70; H77 5.04 5.48 19.05; H78 6.46 6.47 19.53; H79 5.32 7.07 18.38; As80 7.88 3.65 18.63; H81 6.75 5.15 18.44; H82 8.54 3.43 19.97; H83 6.98 2.44 18.64", "the path's end": "Ga2 9.26 3.44 16.80; Ga4 6.28 6.22 16.15; As6 8.06 8.03 16.38; As10 7.28 4.20 15.45; As11 4.24 7.17 15.41; C76 5.51 6.27 19.11; H77 4.61 5.78 18.74; H78 5.56 6.17 20.19; H79 5.50 7.33 18.85; As80 8.39 3.25 19.08; H81 6.40 5.78 18.71; H82 9.61 2.49 19.55; H83 7.65 1.97 18.73"}, "run_times": ["relaxations with the learned potential PET-MAD and D3(BJ) (79 atoms): 44 s on 8 vCPUs (AMD EPYC).", "search for the step's paths with the learned potential PET-MAD and D3(BJ), 2 runs (83 atoms): 877 to 1,223 s each on 16 vCPUs (AMD EPYC, Intel Xeon).", "r²SCAN+rVV10 relaxation in our DFT code, with the learned potential PET-MAD choosing the steps, 11 runs (78 to 83 atoms): 77 to 413 s each on 16 vCPUs (AMD EPYC, Intel Xeon).", "r²SCAN+rVV10 single point in our DFT code, with a search for lower electronic states, 14 runs (78 to 83 atoms): 125 to 773 s each on 16 vCPUs (AMD EPYC, Intel Xeon).", "r²SCAN+rVV10 relaxation of a molecule in our DFT code, with the learned potential PET-MAD choosing the steps, 2 runs (4 to 5 atoms): 14 to 22 s each on 8 vCPUs (AMD EPYC).", "r²SCAN+rVV10 single point of a molecule in our DFT code, with a search for lower electronic states, 2 runs (4 to 5 atoms): 15 to 24 s each on 8 vCPUs (AMD EPYC).", "r²SCAN+rVV10 search for saddles and their ends in our DFT code, with the learned potential PET-MAD choosing the steps (83 atoms): 1,005 s on 16 vCPUs (Intel Xeon).", "rev-vdW-DF2 single point of a molecule in our DFT code, with a search for lower electronic states, 2 runs (4 to 5 atoms): 11 to 17 s each on 8 vCPUs (AMD EPYC).", "RPBE single point of a molecule in our DFT code, with a search for lower electronic states, 2 runs (4 to 5 atoms): 7 to 11 s each on 8 vCPUs (AMD EPYC).", "HSE06-D3(BJ) single point of a molecule in our DFT code, with a search for lower electronic states, 2 runs (4 to 5 atoms): 12 to 21 s each on 8 vCPUs (AMD EPYC).", "rev-vdW-DF2 single point in our DFT code, with a search for lower electronic states, 2 runs (78 to 79 atoms): 121 to 254 s each on 16 vCPUs (AMD EPYC, Intel Xeon).", "RPBE single point in our DFT code, with a search for lower electronic states, 2 runs (78 to 79 atoms): 200 to 600 s each on 16 vCPUs (Intel Xeon).", "HSE06-D3(BJ) single point in our DFT code, with a search for lower electronic states, 2 runs (78 to 79 atoms): 25 to 35 s each on one H100.", "rev-vdW-DF2 single points on 4 structures in our DFT code, with a search for lower electronic states (83 atoms): 2,134 s on 16 vCPUs (Intel Xeon).", "RPBE single points on 4 structures in our DFT code, with a search for lower electronic states (83 atoms): 654 s on 16 vCPUs (AMD EPYC).", "HSE06-D3(BJ) single points on 4 structures in our DFT code, with a search for lower electronic states (83 atoms): 96 s on one H100.", "r²SCAN+rVV10 force constants by finite differences in our DFT code, 5 runs (78 to 83 atoms): 1,165 to 3,881 s each on 16 vCPUs (AMD EPYC, Intel Xeon).", "r²SCAN+rVV10 force constants by finite differences in our DFT code, 2 runs (4 to 5 atoms): 38 to 88 s each on 8 vCPUs (AMD EPYC).", "search for the lowest product with the learned potential PET-MAD and D3(BJ), 2 runs (83 atoms): 122 to 142 s each on 16 vCPUs (Intel Xeon)."]}